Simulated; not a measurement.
{"formula": "CePdP", "space_group": "P6_3/mmc", "property": "a calculation that gave no result", "of": {"calculation": "magnetocrystalline anisotropy", "settings": {"functional": "r2SCAN", "self-consistent": false}}, "method": {"name": "magnetocrystalline anisotropy, for the crystal as relaxed in r²SCAN", "program": "dft"}, "notes": ["The remaining notes are on the crystal's structure and ground state.", "r²SCAN leaves the 4f electron of trivalent Ce at the Fermi level, which can make an insulator a metal. A partly filled 4f shell has several states in r²SCAN, and a calculation can end in one that is up to 0.1 eV per atom above the lowest.", "r²SCAN can give a metal moments that are too large, or that the real one lacks, and can choose the wrong order."], "caution": "The crystal's structure or ground state is in some doubt; see the notes after the results.", "structure": {"cell": {"a": 4.249, "c": 7.847}, "sites": [["Ce", "2a", 0, 0, 0], ["Pd", "2c", "1/3", "2/3", 0.25], ["P", "2d", "1/3", "2/3", 0.75]], "relaxed_in": "r²SCAN", "starting_structure": "a calculated one from the Materials Project"}, "ground_state": {"method": "r²SCAN", "program": "dft", "energy_above_hull_meV_per_atom": 0, "magnetic_order": "ferromagnetic", "kind_of_order_is_decided_in_this_method": false}, "notes_on_the_results": {"notes": ["The anisotropy is not settled, since the spins' response to spin–orbit coupling could not be solved.", "The remaining notes are on the crystal's structure and ground state.", "The magnetic order is undecided, since the lowest states are too close to rank with confidence."]}, "run_times": {"this_calculation": ["r²SCAN single point with force-theorem magnetic anisotropy, stopped by an error (6 atoms, 405 k-points, spin-polarised): 27 s on 16 vCPUs (AMD EPYC)."]}}